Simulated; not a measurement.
{"formula": "TmCd", "space_group": "Pm-3m", "property": "sound speeds, the Debye temperature, and rough estimates of the thermal conductivity", "method": {"name": "Christoffel's equation for sound, starting from the crystal as relaxed in vdW-DF-cx", "program": "VASP 6.6.1", "run_in": "vdW-DF-cx", "by_quantity": ["Debye temperature, longitudinal speed of sound, transverse speed of sound: vdW-DF-cx, from the elastic constants"], "in_general": "The elastic constants, from strained cells in the ground state's own method, give the speeds and the Debye temperature. Cahill's model gives the conductivity of a glass, and Slack's formula a rough one for the crystal, with no scattering calculated and the anharmonicity guessed from Poisson's ratio. In our test on 51 measured crystals, with r²SCAN's elastic constants, Slack's was typically off by a factor of 2.6, either way. The ground state's own program gives the stresses. Our own scripts fit the elastic constants to them, and apply the published formulas.", "caveats": ["Our PAW files hold the 4f electrons of Tm in the core, as those of a trivalent ion, so its 4f moments and levels are left out unless a method treats that shell by name."]}, "structure": {"cell": {"a": 3.636}, "sites": [["Tm", "1a", 0, 0, 0], ["Cd", "1b", 0.5, 0.5, 0.5]], "relaxed_in": "vdW-DF-cx", "starting_structure": "a measured one from the Crystallography Open Database"}, "values": {"longitudinal_sound_speed_of_a_polycrystal_in_km/s": 3.37, "shear_sound_speed_of_a_polycrystal_in_km/s": 1.78, "Debye_mean_of_the_sound_speeds_in_km/s": 1.94, "highest_sound_speed_in_any_direction_in_km/s": 3.75, "lowest_sound_speed_in_any_direction_in_km/s": 1.23, "acoustic_impedance_of_a_polycrystal_in_MRayl": 32.7, "Debye_temperature_from_the_elastic_constants_in_K": 200, "least_lattice_thermal_conductivity_at_300_K_by_Cahill's_model_in_W/(m_K)": 0.45, "lattice_thermal_conductivity_at_300_K_by_Slack's_formula_in_W/(m_K)": null}, "notes_on_the_results": {"notes": ["Sound, from the elastic constants by VASP's vdW-DF-cx: in a polycrystal 3.37 km/s lengthwise and 1.78 in shear, from a bulk modulus of 69.0 GPa, a shear modulus of 30.8 GPa and a density of 9.72 g/cm³. Its acoustic impedance is 32.7 MRayl.", "The three waves' speeds in km/s are 3.02, 2.28 and 2.28 along a. Over all directions they range from 1.23 to 3.75.", "Debye temperature: 200 K, from a mean speed of 1.94 km/s, which is over the single crystal's directions and weights the slowest waves most.", "Cahill's model gives 0.45 W/(m K) at 300 K for the conductivity that its lattice would have as a glass, which is roughly the least that it could have.", "In vdW-DF-cx it is a metal, whose electrons carry and scatter heat, so Slack's estimate is left out."]}, "run_times": {"this_calculation": ["The learned potential PET-OMat, finite-difference Hessian to precondition DFT's relaxation, 2 runs (2 atoms): 1 s each on 4 vCPUs (Intel Xeon).", "VASP, vdW-DF-cx relaxation in a fixed cell for the elastic constants, 2 runs (2 atoms, 23×23×23 k-mesh, 1 step): 2.6 min each on 16 vCPUs (Intel Xeon).", "Together these used 82 vCPU-minutes."]}}